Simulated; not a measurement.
{"formula": "EuH2", "space_group": "Pnma", "property": "lattice thermal conductivity", "of": {"temperature_K": 300}, "method": {"name": "the phonons' Boltzmann equation with three-phonon, four-phonon and isotope scattering but none by spins, and wave-like tunnelling between branches, on forces from r²SCAN", "program": "The DFT code, phono3py 4.13 and FourPhonon 1.3, with our own scripts for the force constants", "known_error": "In our test of r²SCAN near 300 K on 44 crystals that are bonded in three dimensions, it lay typically 13% above single crystals' measured values and 50% above polycrystals', and one in ten was off by a factor of 2. None of those was a metal or a magnet, or held hydrogen."}, "notes": ["The conductivity is a mean over directions, for the perfect lattice as it is at 0 K, whether or not that survives to this temperature.", "The force constants were fitted to the forces in 118 randomly displaced supercells, with Born charges found by perturbation theory with PBEsol+U, on the crystal as relaxed in that, with a U of 8.8 eV on Eu.", "The forces are those of the ferromagnetic state that was calculated, at 0 K. Heat that the spins carry is left out, and so is their scattering of phonons. That scattering would lower the lattice's part, above all where the spins are disordered. In our test at 300 K, MnF₂, MnO and MnTe, and NiO and Fe₂O₃ with a U, came out at 0.7 to 1.4 times their measured conductivities, but Cr₂O₃ at 3.4 times.", "The strongest bonds set the cubic forces' share, which says little of a loosely held atom.", "The carriers' medians are weighted by the heat that each mode carries, and that of the free path needn't be the product of the other two. These medians follow whichever modes still carry the heat, so more scattering can raise them.", "Branches are counted from the lowest at each wavevector.", "The phonons' mesh has 637 wavevectors, and a listed mode's share of the heat is that of all its equivalent wavevectors together. The modes nearest Γ also stand for the longer waves that the mesh misses, so their shares, and those of the lowest frequencies, depend on the mesh.", "Tunnelling between branches is in the conductivity, and is left out of the shares of the heat and of the medians.", "The grains' walls are taken to scatter every phonon. The values by axis within one grain include tunnelling.", "Hydrogen's zero-point motion is large, and its effect on the force constants is left out. In our test, r²SCAN gave LiH 1.5 times its measured conductivity, and NaH 3 times a pressed pellet's.", "The heat capacity and the diffusivity too are the vibrations' alone.", "Wavevectors q are in the reciprocal axes of the conventional cell.", "The remaining notes are on the crystal's structure and ground state.", "r²SCAN can make the volume of a compound of divalent Eu 5% too small.", "r²SCAN puts europium's filled 4f states too high, so the real gap may be much wider than r²SCAN's.", "r²SCAN can choose the wrong magnetic order, or give one to a crystal that really has none."], "caution": "The crystal's structure or ground state is in some doubt; see the notes after the results.", "structure": {"cell": {"a": 6.109, "b": 3.709, "c": 7.076}, "sites": [["Eu", "4c", 0.2418, 0.25, 0.115], ["H", "4c", 0.3568, 0.25, 0.4309], ["H", "4c", 0.4687, 0.25, 0.82]], "relaxed_in": "r²SCAN", "starting_structure": "a measured one, of the deuterated compound, from the Crystallography Open Database"}, "values": {"conductivity_W_per_m_K": 8.2, "conductivity_by_axis_W_per_m_K": {"a": 7.8, "b": 8.8, "c": 8.1}, "isotopically_pure_conductivity_W_per_m_K": 8.4, "conductivity_in_100_nm_grains_W_per_m_K": 5.5, "conductivity_by_axis_within_one_100_nm_grain_W_per_m_K": {"a": 5.1, "b": 6.2, "c": 5.3}, "frequency_below_which_heat_is_carried_in_100_nm_grains_cm-1": {"50%": 74, "90%": 104}, "percent_of_heat_by_the_lowest_three_branches_in_100_nm_grains": 47, "lattice_thermal_diffusivity_mm2_per_s": 4.9, "isochoric_heat_capacity_MJ_per_m3_K": 1.69, "heat_carriers": {"median_free_path_nm": 32, "median_speed_km_per_s": 1.6, "median_lifetime_ps": 20, "percent_of_heat_capacity_that_carries_half_the_heat": 4.9}, "frequency_below_which_heat_is_carried_cm-1": {"50%": 61, "90%": 101}, "percent_of_heat_by_frequency_cm-1": {"0 to 40": 28, "40 to 60": 21, "60 to 80": 18, "80 to 100": 22, "100 to 120": 10, "over 120": 2}, "percent_of_heat_by_branch": {"1": 15, "2": 17, "3": 25, "4": 6, "5": 7, "6": 5, "7 to 36": 25}, "modes_that_carry_the_most_heat": [{"branch": 3, "at": "q = (0, 0, 1/7)", "equivalent_wavevectors": 2, "frequency_cm-1": 26, "speed_km_per_s": 3.7, "lifetime_ps": 110, "percent_of_heat": 2.7}, {"branch": 3, "at": "q = (1/7, 0, 0)", "equivalent_wavevectors": 2, "frequency_cm-1": 27, "speed_km_per_s": 3.4, "lifetime_ps": 100, "percent_of_heat": 2.6}, {"branch": 3, "at": "q = (1/7, 0, 1/7)", "equivalent_wavevectors": 4, "frequency_cm-1": 37, "speed_km_per_s": 3.5, "lifetime_ps": 59, "percent_of_heat": 2.4}, {"branch": 3, "at": "q = (0, 1/13, 0)", "equivalent_wavevectors": 2, "frequency_cm-1": 25, "speed_km_per_s": 3.5, "lifetime_ps": 99, "percent_of_heat": 2.3}, {"branch": 3, "at": "q = (1/7, 1/13, 1/7)", "equivalent_wavevectors": 8, "frequency_cm-1": 44, "speed_km_per_s": 3.3, "lifetime_ps": 23, "percent_of_heat": 1.5}, {"branch": 1, "at": "q = (1/7, 1/13, 0)", "equivalent_wavevectors": 4, "frequency_cm-1": 22, "speed_km_per_s": 2.1, "lifetime_ps": 95, "percent_of_heat": 1.4}, {"branch": 2, "at": "q = (1/7, 0, 1/7)", "equivalent_wavevectors": 4, "frequency_cm-1": 23, "speed_km_per_s": 2.1, "lifetime_ps": 78, "percent_of_heat": 1.2}, {"branch": 3, "at": "q = (1/7, 1/13, 0)", "equivalent_wavevectors": 4, "frequency_cm-1": 36, "speed_km_per_s": 3.4, "lifetime_ps": 28, "percent_of_heat": 1.1}], "heat_capacity_weighted_anharmonic_linewidth_percent_of_frequency": 3.8, "cubic_forces_at_classical_thermal_displacements_percent_of_harmonic": 23, "four_phonon_percent_of_heat_carrying_phonons_scattering": 8, "tunnelling_percent_of_conductivity": 2}, "ground_state": {"method": "r²SCAN", "program": "dft", "energy_above_hull_meV_per_atom": 0, "magnetic_order": "ferromagnetic"}, "notes_on_the_results": {"notes": ["The conductivity would be 9% higher without four-phonon scattering, and 5% lower in the relaxation-time approximation.", "Our own correction for the longest sound waves, which phono3py's mesh samples poorly, gives 9% of the conductivity.", "By the fitted force constants, the lowest optical mode at Γ is 64 cm⁻¹, moving the atoms mostly along b, with 100% of its kinetic energy on Eu; and the lowest mode of the waves that double the cell, at q = (0, 0, 1/2), is 46 cm⁻¹, moving the atoms mostly along b, with 99% of its kinetic energy on Eu. A mode can be low because its atoms are heavy, so these shares needn't show which atom is held most loosely.", "A separate calculation of its harmonic spectrum, by frozen waves, found no imaginary mode at its own wavevectors.", "The remaining notes are on the crystal's structure and ground state.", "Its volume ends 6% smaller than in the measured structure from which it began, which is beyond the usual error.", "Learned potentials relaxed some other structures of this formula and put them higher, and DFT didn't calculate them, so one may still be lower."]}, "run_times": {"this_property": ["Drawing of randomly displaced supercells: 2 s on 4 vCPUs (AMD EPYC).", "r²SCAN single point, 122 runs (spin-polarised): from 23 s (36 atoms, 36 k-points) to 2.3 min (60 atoms, 4×4×4 k-mesh) on 16 vCPUs (AMD EPYC), summing to 1.7 h.", "PBEsol+U single point, 2 runs (12 atoms, spin-polarised): 9 s (60 k-points) and 20 s (240 k-points) on 4 vCPUs (AMD EPYC).", "PBEsol+U relaxation (12 atoms, 60 k-points, spin-polarised, 5 steps): 20 s on 4 vCPUs (AMD EPYC).", "PBEsol+U single point with band energies (12 atoms, 240 k-points, bands at 87 k-points, spin-polarised): 10 s on 16 vCPUs (AMD EPYC).", "PBEsol+U single point with band energies, 3 runs (12 atoms, 240 k-points, spin-polarised): from 14 s (bands at 7 k-points) to 19 s (bands at 17 k-points) on 4 vCPUs (AMD EPYC), summing to 48 s.", "PBEsol+U DFPT permittivity and Born charges with their ground state (12 atoms, 90 k-points, further k-points of its own for the field's response, spin-polarised): 24 s on 16 vCPUs (AMD EPYC).", "phono3py and FourPhonon, phonon Boltzmann transport with three-phonon scattering and randomly sampled four-phonon processes, after a fit of force constants to given forces (12 atoms, 637 three-phonon q-points): 3.4 min on 16 vCPUs (AMD EPYC).", "Together these used 29 vCPU-hours."]}}